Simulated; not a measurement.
{"formula": "HgZnSe2", "space_group": "I-42d", "property": "point defect", "of": {"defect": "Li on Zn's site"}, "method": {"name": "r²SCAN+rVV10 supercell at one k-point, searched from several starting structures in PBEsol, corrected for its size, and set against HSE06's band edges", "program": "VASP 6.6.1, with our DFT code for the band edges and the permittivity, and pydefect 0.10.1 for the correction", "known_error": "Twenty-four acceptors' levels were 0.26 eV from measured ones on average, and mostly too deep; formation energies were 0.5 eV off for Schottky and Frenkel pairs, nearly all in halides, and a like calculation of neutral oxygen vacancies was 0.8 eV off."}, "notes": ["Charges from +1 to −1 were calculated, in a supercell of 48 atoms whose images lie 11.0 Å apart. There, at one mean-value k-point, away from Γ, VASP relaxed nine defect structures with PBEsol, and then, with r²SCAN+rVV10, the best at each charge that the defect held. A relaxation stops, often at its first step in the second functional, once it is predicted to gain under 4 meV more in the first or 8 meV in the second, and that gain is counted. One that runs out of steps may have up to 50 meV left. The size correction (after Kumagai and Oba) uses a static permittivity of 14.5 to 17.3 by axis, from our DFT code's perturbation theory with r²SCAN. That functional gives this crystal a direct gap of only 0.48 eV, so the permittivity is a rough one, from a coarse k-mesh that avoids the points of high symmetry.", "Only the nearest neighbours are listed, so longer bonds may be left out."], "caution": "The crystal's structure or ground state is in some doubt; see the notes after the results.", "values": {"host_band_gap_eV": 1.0, "stable_charges": [0, -1], "transition_levels": [{"charges": "0/-1", "above_valence_band_eV": 0.02, "below_conduction_band_eV": 0.98, "kind": "shallow acceptor"}], "formation_energy_with_fermi_level_at_valence_band_top_eV": {"+1": 0.92, "0": 0.8, "-1": 0.82}, "formation_energy_with_fermi_level_in_mid_gap_eV": 0.32, "growth_for_these_energies": {"favours_the_defect": "most", "chemical_potentials_from_elements_at_0_K_eV": {"Li": -2.13, "Zn": -1.66}, "in_equilibrium_with": ["the phases into which the crystal would decompose, in its place", "elemental Se", "solid ZnSe from the Materials Project", "solid Li₂Se from the Materials Project"]}}, "structure": {"cell": {"a": 5.914, "c": 11.631}, "sites": [["Hg", "4a", 0, 0, 0], ["Zn", "4b", 0, 0, 0.5], ["Se", "8d", 0.2815, 0.25, 0.125]], "relaxed_in": "r²SCAN+rVV10", "starting_structure": "a calculated one from the Alexandria database"}, "ground_state": {"method": "r²SCAN+rVV10", "program": "our DFT code", "energy_above_hull_meV_per_atom": 17, "magnetic_order": "none"}, "notes_on_the_results": {"notes": ["Aligned by the mean electrostatic potential, HSE06's valence-band top lies 0.28 eV below r²SCAN+rVV10's, and its conduction-band bottom 0.29 eV above r²SCAN+rVV10's, whose gap is 0.44 eV with the supercell's settings. These values leave out spin–orbit coupling, which narrows the ground state's gap by 0.08 eV. Unless it is said below, a deep level stays put while those edges move, so its depth changes by that edge's shift.", "The level (0/−1) is shallow: no deeper state of its hole was found by a search that began in PBEsol, and a hydrogen-like model with a calculated band mass of 0.34 free-electron masses binds it by roughly 0.02 eV. No positive state was found to be stable in the gap (though the crossing (+1/−1) lies only 0.05 eV inside the valence band).", "At a charge of −1, it has 4 Se at 2.46 Å, where Zn had 4 Se at 2.44 Å.", "At a charge of +1 it or the atoms near it can rearrange, but the best such structure that was found misses being stable by 0.13 eV where it comes nearest: it has 4 Se at 2.36 to 2.49 Å, where Zn had 4 Se at 2.44 Å, and lies 0.5 Å off the site, and 2 Se atoms have moved 0.8 Å off their sites, and two Se have formed a bond of 2.44 Å.", "These energies put the crystal 17 meV per atom above its competing phases of other formulas, which is within the functional's error, so it is taken as level with them, which narrows the chemical potentials' range or fixes them.", "With the Fermi level less than 0.18 eV below the conduction-band bottom its energy is below zero, so it would form until it had pushed the Fermi level back.", "The remaining notes are on the crystal's structure and ground state.", "Only estimates put some other structures of this formula higher, so one may still be lower. They rest partly on a stored DFT result in our DFT code's r²SCAN, shifted by a fit to the scale of our DFT code's r²SCAN+rVV10, and partly on a structure that a learned potential relaxed, and DFT didn't.", "In r²SCAN+rVV10, a gap as narrow as this crystal's is often half the real one, or less."]}, "run_times": {"this_property": ["Our DFT code, r²SCAN single point, 2 runs (8 atoms): 8 s (75 k-points) and 15 s (200 k-points) on 4 vCPUs (AMD EPYC).", "Our DFT code, r²SCAN single point with band energies, 2 runs (8 atoms, 147 k-points): 8 s (bands at 3 k-points) and 23 s (bands at 70 k-points) on 4 vCPUs (AMD EPYC).", "Our DFT code, HSE06 single point (8 atoms, 75 k-points): 44 s on 16 vCPUs (Intel Xeon).", "Our DFT code, r²SCAN single point with band energies (8 atoms, 5×5×5 k-mesh, bands at 4 k-points): 14 s on 4 vCPUs (Intel Xeon).", "Our DFT code, r²SCAN DFPT permittivity and Born charges with their ground state (8 atoms, 75 k-points): 23 min on 4 vCPUs (Intel Xeon).", "Our DFT code, r²SCAN DFPT Γ-point phonons with their ground state (8 atoms, 75 k-points): 12 min on 16 vCPUs (Intel Xeon).", "pydefect, finite-size charge corrections, 8 runs: 2 to 3 s each on 4 vCPUs (AMD EPYC), summing to 18 s.", "Its runs, timed or not, include those on the perfect crystal, and any on an element, but not those behind its hull of competing phases."]}}